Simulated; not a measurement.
{"formula": "AgAu", "space_group": "Pmma", "property": "Bader charges", "method": {"name": "r²SCAN, with Bader's analysis of the density", "program": "our DFT code", "known_error": "In our tests on over 100 crystals, our DFT code's and VASP's mean charges of an element differed by 0.01 e in the median, and by about 0.3 e at most, in perchlorates, where our DFT code's match a calculation with all the electrons."}, "notes": ["A Bader charge is not an oxidation state: in a salt it's usually smaller, and in an alloy it also counts how the atoms share the space.", "Our own script averages the atoms' charges, and gives any maximum of the density on a bond between two like atoms of a non-metal or metalloid to those atoms.", "Electrons between the atoms, as in an electride, count as an atom's unless the density has a maximum there.", "The values leave out spin–orbit coupling."], "values": {"mean_charges_e": {"Ag": 0.22, "Au": -0.22}, "mean_basin_volumes_Å3": {"Ag": 15.8, "Au": 19.1}}, "structure": {"cell": {"a": 4.802, "b": 2.862, "c": 5.069}, "sites": [["Ag", "2e", 0.25, 0, 0.1646], ["Au", "2f", 0.25, 0.5, 0.6663]], "relaxed_in": "r²SCAN", "starting_structure": "a calculated one from the Alexandria database"}, "ground_state": {"method": "r²SCAN", "program": "our DFT code", "energy_above_hull_meV_per_atom": 7, "magnetic_order": "none"}, "notes_on_the_results": {"notes": ["The remaining notes are on the crystal's structure and ground state.", "The crystal lies 7 meV per atom above another structure of this formula, one built by analogy with a form of CuAu, in space group P4/mmm."]}, "run_times": {"this_property": ["Our DFT code, r²SCAN single point with Bader charges (4 atoms, 3,060 k-points): 49 s on 4 vCPUs (Intel Xeon)."]}}